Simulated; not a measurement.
{"formula": "Tl2Ca(CO3)2", "space_group": "R-3m", "property": "electric field gradients and quadrupole couplings", "method": {"name": "r²SCAN+rVV10", "program": "dft", "known_error": "In our tests on 74 crystals, 83 quadrupole couplings of various elements lay typically 10% from the measured ones, and within 25% four times in five, though small ones can be far off."}, "notes": ["The gradients are for atoms at rest. Vzz is the tensor's principal value of largest size. A coupling is the size of eQVzz/h, for the isotope's tabulated quadrupole moment Q (Stone, IAEA, INDC(NDS)-0833, 2021).", "Spin–orbit coupling is left out, which can move the gradients at and beside Tl. In our tests it moved some heavy elements' by next to nothing, and Bi's in Bi₂Se₃ by over half.", "We haven't compared a gradient at Tl with measurement, so the known error doesn't cover it.", "The remaining notes are on the crystal's structure and ground state.", "The gap in r²SCAN+rVV10 is typically 20 to 30% too narrow, by our tests.", "With spin–orbit coupling a gap in r²SCAN+rVV10 is usually too narrow, so it needn't be nearer the real one than the gap without."], "caution": "Some of these results are doubtful; see the notes after them.", "values": {"sites": {"Tl": {"Vzz_1e21_V_per_m2": 11.6, "asymmetry": 0.0}, "Ca": {"Vzz_1e21_V_per_m2": 1.03, "asymmetry": 0.0, "isotope": "43Ca", "quadrupole_coupling_size_MHz": 1.02, "highest_NQR_line_MHz": 0.218}, "C": {"Vzz_1e21_V_per_m2": 3.0, "asymmetry": 0.0}, "O": {"Vzz_1e21_V_per_m2": 11.8, "asymmetry": 0.92, "Vzz_axis": "at right angles to c (towards a neighbouring C)", "isotope": "17O", "quadrupole_coupling_size_MHz": 7.3, "highest_NQR_line_MHz": 1.95}}}, "structure": {"cell": {"a": 5.451, "c": 18.586}, "sites": [["Tl", "6c", 0, 0, 0.211], ["Ca", "3a", 0, 0, 0], ["C", "6c", 0, 0, 0.4061], ["O", "18h", 0.1363, 0.8637, 0.5934]], "relaxed_in": "r²SCAN+rVV10", "starting_structure": "a calculated one, made by putting other elements into a structure from the Materials Project or the Crystallography Open Database and relaxing it with the learned potential PET-OMat"}, "ground_state": {"method": "r²SCAN+rVV10", "program": "dft", "energy_above_hull_meV_per_atom": 0, "magnetic_order": "none"}, "notes_on_the_results": {"notes": ["By Löwdin's projections, O's p orbital along the axis of Vzz holds 1.43 electrons, and the two across it 1.72 each on average. These counts move charge from anions to cations, so they compare only between sites with like neighbours, and to about 0.03 electron. In our tests such counts followed large changes of a gradient, but not always those of about 10%.", "Where the asymmetry is near 1, Vzz's sign and axis say little.", "The remaining notes are on the crystal's structure and ground state.", "The crystal's strongest bonds, judged by their lengths, formed layers before its relaxation, and now form a three-dimensional network."]}, "run_times": {"this_property": ["r²SCAN+rVV10 single point with electric field gradients (11 atoms, 245 k-points): 14 s on 4 vCPUs (Intel Xeon).", "r²SCAN+rVV10 single point (11 atoms, 245 k-points): 16 s on 4 vCPUs (Intel Xeon).", "Together these used 2.0 vCPU-minutes."]}}